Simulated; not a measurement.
{"material": "amorphous La₆₁Si₂₂Al₁₁Zr₆ oxide", "family": "amorphous high-κ oxides", "design": {"base": "La", "second": "Si", "second_percent": 22, "third": "Al", "third_percent": 11, "fourth": "Zr", "fourth_percent": 6, "nitrogen": 0}, "nominal_atomic_percent": {"Al": 4.17, "La": 23.11, "O": 62.12, "Si": 8.33, "Zr": 2.27}, "method": "One cell of this glass, which learned potentials quenched from the melt and DFT then relaxed. One cell's values scatter about the glass's. Springs kept the hot anions from pairing. So fast a quench leaves more disorder than a real glass has, and the composition may really crystallise or unmix. VASP then calculated the cells in r²SCAN+rVV10 at one k-point, without spin. A cell counts as relaxed if no force is over 0.15 eV/Å. A learned potential proposes how the ions follow a strain or a field, and directions in which it slides are pinned. That can leave one cell's modulus a fifth too high. The moduli are Voigt's averages, an upper bound. Neighbours are counted within 1.32 times the cation's usual distance to its three nearest anions, and their means are over the cations. The mean bond length averages each kind of bond's median. The formation energy is from the elements' crystals and molecules, whose runs had their own cutoff and k-meshes, with no correction. The electrons' responses are plain r²SCAN's. The spectrum is of independent electrons on a finer mesh, with the empty bands raised by HSE06's shift. Tauc's line is fitted where α is 30,000 to 200,000 per cm, and no gap is given where it ends well below the cells' lowest transitions. The index is at 633 nm, from ε∞ in a finite field, with that spectrum's dispersion.", "check_against_measurements": {"summary": "Against measurements on dense films and bulk glasses of oxides and oxynitrides, this method's mean error, and its root-mean-square error in a change, were: density 1% low and 5% (45 cases); Young's modulus 18% low and 21% (29 cases); index 1% high and 3% (34 cases); dielectric constant κ 3% low and 37% (76 cases); Tauc gap 13% low and 23% (31 cases, and 1 with no value). Over amorphous materials of all sorts, they were 1% high and 2% for 50 bond lengths, and 1% high and 13% for 53 coordination numbers. No formation energy or thermal conductivity was compared.", "properties": {"density": {"bar": "met", "least_change_taken_as_resolved": "12%"}, "Young's modulus": {"bar": "missed, with an error in a change of 21% (23% among films), against a bar of 11% and 64% for predicting no change", "least_change_taken_as_resolved": "26%"}, "refractive index": {"bar": "missed, with an error in a change of 4.1% among films, against a bar of 3.5% and 19% for predicting no change", "least_change_taken_as_resolved": "7%"}, "dielectric constant κ": {"bar": "missed, with an error in a change of 37% (45% among films), against a bar of 15% and 90% for predicting no change", "least_change_taken_as_resolved": "57%"}, "Tauc gap": {"bar": "missed, with an error in a change of 23%, against a bar of 9% and 39% for predicting no change", "least_change_taken_as_resolved": "26%"}, "mean bond length": {"bar": "missed, with an error in a change of 2.7% among films, against a bar of 2% and 22% for predicting no change", "least_change_taken_as_resolved": "4%"}, "mean coordination number": {"bar": "missed, with an error in a change of 13% (15% among films), against a bar of 10% and 69% for predicting no change", "least_change_taken_as_resolved": "17%"}}}, "known_limit": "In the comparison with measurements, five of nine films with much La or Zr had a calculated κ of 1.6 to 1.8 times the measured one, though two of LaLuO₃ had a third too little. So a rise in κ that comes from adding either may not be real.", "atoms_in_the_cell": {"Al": 4, "La": 24, "O": 64, "Si": 9, "Zr": 2}, "density_g_per_cm3": 5.375, "youngs_modulus_gpa": 95.053, "mean_coordination": 6.077, "mean_bond_length_angstrom": 2.296, "formation_energy_ev_per_atom": -3.574, "static_dielectric_constant": 19.18, "refractive_index": 1.937, "tauc_gap_ev": 5.685, "bulk_modulus_gpa": 95.043, "shear_modulus_gpa": 35.645, "electronic_dielectric_constant": 3.659, "hse06_gap_between_levels_at_gamma_ev": 5.084, "failures": [], "structure_from_the_learned_potential": {"cubic_cell_side_angstrom": 11.53, "positions_angstrom": {"Al": [[7.207, 3.86, 4.187], [7.228, 10.526, 0.914], [0.396, 2.367, 9.997], [8.276, 4.121, 1.318]], "La": [[3.576, 1.991, 8.72], [4.739, 9.9, 6.387], [10.873, 5.165, 4.138], [5.754, 5.824, 6.916], [5.574, 1.859, 1.35], [2.556, 6.928, 7.966], [7.716, 11.303, 4.309], [11.03, 8.859, 9.931], [5.411, 8.051, 10.39], [10.792, 10.172, 2.471], [4.972, 5.448, 2.539], [7.964, 9.312, 7.741], [7.166, 1.999, 6.962], [1.805, 2.851, 1.667], [0.104, 1.317, 5.616], [9.424, 5.87, 7.303], [2.023, 7.453, 1.039], [3.639, 3.323, 5.13], [9.273, 1.242, 11.469], [6.843, 3.689, 9.777], [8.085, 7.54, 4.223], [2.319, 10.968, 11.457], [11.383, 8.803, 5.729], [5.01, 9.115, 2.629]], "O": [[6.474, 9.027, 0.606], [7.005, 0.164, 11.119], [7.563, 2.784, 0.244], [0.667, 5.679, 7.298], [7.55, 4.434, 7.722], [0.556, 9.386, 0.585], [2.345, 4.804, 9.334], [10.207, 8.352, 7.809], [4.886, 3.137, 7.132], [4.757, 7.944, 7.771], [10.278, 7.767, 2.649], [11.359, 3.375, 11.316], [2.425, 1.349, 4.591], [2.663, 0.336, 2.152], [3.661, 10.488, 4.26], [5.686, 4.643, 4.746], [10.114, 6.88, 5.409], [1.255, 7.147, 10.127], [2.068, 4.88, 0.408], [5.897, 1.296, 8.937], [3.14, 11.391, 7.694], [7.951, 5.27, 11.288], [2.15, 9.039, 6.973], [9.356, 2.777, 1.977], [9.972, 0.875, 3.82], [9.269, 10.751, 9.15], [3.36, 7.221, 3.236], [10.981, 1.012, 9.495], [9.265, 5.485, 2.022], [1.456, 10.062, 9.324], [6.81, 11.205, 6.531], [7.081, 2.15, 4.638], [8.586, 1.84, 9.154], [8.572, 4.798, 4.721], [6.325, 11.274, 2.261], [8.901, 10.808, 1.291], [9.596, 0.882, 6.968], [0.987, 10.79, 4.028], [4.735, 3.192, 10.923], [0.092, 3.653, 8.8], [6.89, 3.99, 2.42], [3.362, 6.099, 5.759], [4.299, 6.433, 0.383], [3.998, 3.084, 2.426], [11.434, 6.21, 0.788], [4.449, 0.222, 10.729], [6.342, 9.338, 4.589], [1.091, 7.11, 4.554], [3.531, 9.072, 0.468], [11.246, 1.024, 1.523], [9.415, 9.647, 4.603], [6.036, 10.123, 9.182], [1.868, 3.075, 6.914], [5.126, 5.618, 9.36], [0.088, 2.865, 3.383], [10.07, 6.02, 9.807], [6.307, 7.163, 2.825], [10.978, 3.719, 6.197], [1.955, 1.796, 10.506], [9.267, 7.547, 0.2], [2.237, 4.881, 3.745], [7.57, 7.249, 6.567], [0.528, 11.032, 7.01], [7.771, 7.379, 9.554]], "Si": [[1.815, 10.439, 7.779], [9.642, 0.71, 8.569], [10.5, 1.906, 2.692], [2.507, 6.384, 4.38], [2.471, 11.47, 3.747], [10.06, 6.765, 1.425], [0.622, 4.06, 7.286], [8.692, 6.528, 10.562], [5.86, 0.012, 9.944]], "Zr": [[0.503, 5.2, 10.464], [3.773, 4.905, 10.715]]}}, "structure_relaxed_by_dft": {"cubic_cell_side_angstrom": 11.483, "positions_angstrom": {"Al": [[7.157, 3.847, 4.161], [7.242, 10.47, 0.872], [0.389, 2.362, 9.955], [8.242, 4.125, 1.314]], "La": [[3.55, 2.015, 8.69], [4.712, 9.851, 6.382], [10.848, 5.136, 4.102], [5.713, 5.798, 6.898], [5.592, 1.833, 1.382], [2.527, 6.916, 7.963], [7.683, 11.246, 4.33], [10.955, 8.83, 9.902], [5.381, 8.027, 10.338], [10.749, 10.142, 2.448], [4.932, 5.416, 2.492], [7.942, 9.276, 7.682], [7.142, 2.026, 6.924], [1.826, 2.81, 1.66], [0.104, 1.307, 5.583], [9.393, 5.823, 7.278], [2.003, 7.43, 1.046], [3.635, 3.285, 5.094], [9.259, 1.261, 11.406], [6.807, 3.673, 9.75], [8.037, 7.472, 4.22], [2.311, 10.923, 11.383], [11.338, 8.743, 5.69], [5.008, 9.072, 2.606]], "O": [[6.468, 8.98, 0.584], [6.971, 0.184, 11.07], [7.552, 2.781, 0.247], [0.678, 5.66, 7.248], [7.52, 4.419, 7.703], [0.549, 9.364, 0.586], [2.308, 4.753, 9.298], [10.175, 8.314, 7.776], [4.872, 3.141, 7.101], [4.732, 7.919, 7.762], [10.254, 7.763, 2.665], [11.254, 3.35, 11.268], [2.406, 1.327, 4.571], [2.674, 0.319, 2.13], [3.675, 10.439, 4.246], [5.651, 4.655, 4.717], [10.08, 6.827, 5.382], [1.248, 7.112, 10.107], [2.052, 4.852, 0.437], [5.877, 1.33, 8.895], [3.113, 11.381, 7.657], [7.903, 5.267, 11.266], [2.159, 9.012, 6.916], [9.318, 2.79, 1.984], [9.929, 0.865, 3.796], [9.23, 10.702, 9.119], [3.367, 7.205, 3.219], [10.965, 0.993, 9.423], [9.194, 5.495, 2.055], [1.453, 9.992, 9.273], [6.769, 11.185, 6.513], [6.984, 2.132, 4.597], [8.569, 1.846, 9.102], [8.529, 4.758, 4.725], [6.372, 11.203, 2.251], [8.925, 10.741, 1.185], [9.541, 0.857, 6.91], [0.996, 10.701, 4.002], [4.725, 3.186, 10.94], [0.067, 3.644, 8.762], [6.85, 3.969, 2.401], [3.339, 6.109, 5.759], [4.268, 6.426, 0.364], [4.009, 3.029, 2.474], [11.379, 6.165, 0.826], [4.415, 0.242, 10.666], [6.315, 9.264, 4.605], [1.074, 7.068, 4.475], [3.521, 9.044, 0.454], [11.222, 1.027, 1.508], [9.355, 9.595, 4.63], [6.004, 10.099, 9.12], [1.857, 3.037, 6.888], [5.079, 5.572, 9.303], [0.109, 2.858, 3.372], [10.025, 6.0, 9.785], [6.275, 7.122, 2.794], [10.924, 3.699, 6.162], [1.946, 1.82, 10.509], [9.231, 7.541, 0.216], [2.271, 4.848, 3.729], [7.538, 7.21, 6.552], [0.5, 10.984, 6.975], [7.731, 7.372, 9.521]], "Si": [[1.8, 10.404, 7.732], [9.609, 0.7, 8.515], [10.466, 1.907, 2.676], [2.51, 6.36, 4.36], [2.47, 11.402, 3.725], [10.012, 6.76, 1.446], [0.618, 4.039, 7.254], [8.646, 6.519, 10.534], [5.831, 0.035, 9.889]], "Zr": [[0.471, 5.174, 10.447], [3.742, 4.878, 10.672]]}}, "run_times": ["melt and quench on the learned potential PET-MAD-S 1.6 (with VASP's single points, to correct its pressure), 6 runs (98 to 103 atoms): 5,655 to 12,151 s each on 4 vCPUs (AMD EPYC).", "r²SCAN+rVV10 relaxation in VASP, 6 runs (98 to 103 atoms): 448 to 1,711 s each on 16 vCPUs (AMD EPYC, Intel Xeon).", "r²SCAN response to a field in VASP, 4 runs (98 to 103 atoms): 1,521 to 3,302 s each on 16 vCPUs (AMD EPYC, Intel Xeon).", "r²SCAN+rVV10 force constants in VASP, 4 runs (98 to 103 atoms): 869 to 1,767 s each on 16 vCPUs (AMD EPYC, Intel Xeon).", "r²SCAN+rVV10 elastic constants in VASP, 6 runs (98 to 103 atoms): 1,335 to 2,630 s each on 16 vCPUs (AMD EPYC, Intel Xeon).", "HSE06 levels in VASP, 4 runs (98 to 103 atoms): 323 to 370 s each on 16 vCPUs (AMD EPYC, Intel Xeon).", "r²SCAN optical spectrum in VASP, 4 runs (98 to 103 atoms): 771 to 1,833 s each on 16 vCPUs (AMD EPYC, Intel Xeon).", "r²SCAN response to a field in VASP (again, by damped steps, as the Born charges had missed their sum rule) (100 atoms): 3,959 s on 16 vCPUs (AMD EPYC)."]}